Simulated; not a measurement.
{"fragment": "Ti(NH2)Cl", "formula": "TiH2NCl", "face": "TiN(100)", "about": "Part of a network of reactions for the thermal atomic layer deposition of TiN on itself. The slab was cut from the crystal at rev-vdW-DF2's lattice (a = 4.230 Å), and is 6.4 Å thick, with its lowest 50% of atoms held and N and Ti outermost. In rev-vdW-DF2 it had the lowest surface energy of 6 endings with the film's own formula, of 6 low-index faces that aren't polar, each in its smallest cell. In rev-vdW-DF2's tests of this slab with Cl, CO and an adatom, a finer k-mesh than the energies' moved an energy of adsorption by up to 0.03 eV (1.4%), a wider cell (where the site was the same) by 0.010 eV (0.5%), and more held layers by 0.12 eV (6.2%), where the percentages are of those energies' mean size. Its low work function can bring the program's warning of density in the vacuum, but 7.5 Å more vacuum moved the energies of NH₃, NH₂ and Br by under 0.001 eV (0.1% of their binding). Vibrations are taken on a rigid slab, so by the reduced mass the stretch of a bond to one of its N, other than H's, can be a quarter or more too low.", "method": "Plane-wave PAW DFT. rev-vdW-DF2 made the structures and vibrations, from starts that learned potentials proposed, and r²SCAN+rVV10, optB88-vdW and RPBE are single points on those structures. optB88-vdW is close kin to rev-vdW-DF2, so their agreement shows little, and RPBE has no dispersion, so it binds large fragments too weakly. A star marks what is adsorbed. Each fragment is alone in its cell on a clean face, where a film that grows is crowded and rough. Energies are electronic, with no zero-point energy unless they say so. The slab is Ti48N48, with its lowest 48 atoms held, in a cell of 1.07 nm² by 22.5 Å, with a dipole correction. Its k-mesh is 2×2 shifted for structures and 3×3 for energies, which are extrapolated from a Gaussian smearing of 0.2 eV. Each energy had a search for lower electronic states. rev-vdW-DF2's also tested for a magnet, and the other methods have spin only where it found one. Free molecules and solids were relaxed in rev-vdW-DF2 too, in cells and meshes of their own, and each method has one cutoff for them and the slab. Atoms count as bonded within 1.22 times the sum of their covalent radii plus 0.1 Å, and hollows of different stacking aren't told apart. Wavenumbers are with the slab held still, so by the reduced mass the stretch of a bond to one of its atoms is too low, by up to about half where that atom is much the lighter.", "search": "The learned potential PET-MAD relaxed 112 starts, which were made by docking it at random sites. It then tried 64 changes to the lowest. Another learned potential relaxed 144 more starts. DFT relaxed 2 of the proposed structures.", "known_errors": ["Against 9 binding energies of H, O and small molecules on Ru, Rh and Ir, derived from measurements, the mean absolute error was 0.33 eV (29% of the mean size) in rev-vdW-DF2, 0.49 (43%) in r²SCAN+rVV10, 0.33 (29%) in optB88-vdW and 0.29 (25%) in RPBE. In rev-vdW-DF2, all of them were too strong. RPBE's error is mostly that of NH₃ and two alkanes, which it binds too weakly or not at all. In rev-vdW-DF2, 7 differences between them of over 0.2 eV (0.61 on average) were 25% off, and 100% had the right sign. So rev-vdW-DF2 missed our pass mark (0.2 eV and 25%, with differences under 50% off and 85% right in sign). Trends between faces are barely tested. No measured case had a halogen, a precursor or a large ligand, or was on Mo or a compound.", "In all 26 whole reactions that were checked against tabulated enthalpies (of metal halides, carbonyls and RuO₄), all four methods put the way from the gaseous precursor to the film too far uphill, by a mean 1.6 to 1.9 eV a molecule (47% to 57% of the mean size). Their spread doesn't show this error, and how it's shared among the steps is unknown.", "A random 75 early fragments were searched again, about three times as hard and from another seed. In rev-vdW-DF2 that found a state over 0.1 eV lower (3% of a mean formation energy) in 6 of them, by at most 0.8 eV. The larger ones among them had had about 50 to 65 starts on PET-MAD, where later ones have 112."], "formation_energy_eV": {"reaction": "Ti(solid) + HCl(g) + NH3(g) → Ti(NH2)Cl* + H2(g)", "rev-vdW-DF2": -2.88, "r²SCAN+rVV10": -3.2, "optB88-vdW": -3.12, "RPBE": -1.87, "range": "1.33 eV, 48% of their mean size (0.32 eV without RPBE)", "signs": "agree"}, "in_rev-vdW-DF2": {"bonded": "Ti to 1 N and 4 Ti; Cl to 1 Ti; N to 1 Ti", "bonds_to_the_slab_Å": {"Ti1–N(s)": [1.88], "Ti1–Ti(s)": [2.9, 2.95, 2.95, 2.97], "Cl2–Ti(s)": [2.69], "N3–Ti(s)": [2.24]}, "own_bonds_Å": {"Ti1–Cl2": 2.32, "Ti1–N3": 2.02, "N3–H4": 1.02, "N3–H5": 1.02}, "bader_charge_e": -0.09, "bader_charges_e": {"Ti1": 1.22, "Cl2": -0.71, "N3": -1.3, "H4": 0.34, "H5": 0.35}, "work_function_eV": {"clean": 3.17, "with_it": 3.4}, "d_band_centre_of_the_bonded_atoms_when_clean_eV": 0.79, "largest_move_of_a_slab_atom_Å": 0.15, "wavenumbers_cm-1": "75 101 111 139 144 290 297 394 427 550 572 598 1448 3353 3439", "poses_and_their_eV_above_it_on_the_structures_mesh": [["Ti to 1 N and 4 Ti; Cl to 1 Ti; N to 1 Ti", 0.0], ["Ti to 1 N and 4 Ti; Cl to 1 Ti; N to 1 Ti", 0.57]], "structure_Å": "Ti1 0.00 0.00 1.88; Cl2 -0.43 2.15 2.61; N3 0.40 -1.95 2.20; H4 -0.33 -2.54 2.61; H5 1.30 -2.22 2.61; Ti(s) 0.43 -2.14 -0.03; Ti(s) -0.44 2.19 -0.07; Ti(s) 2.15 0.46 -0.08; Ti(s) -2.16 -0.41 -0.08; N(s) 0.00 0.03 0.00"}, "run_times": ["a search for a fragment's poses with the learned potential PET-MAD (101 atoms): 298 s on 16 vCPUs (Intel Xeon).", "relaxations with a learned potential, and not DFT (101 atoms): 19 s on one shared H100.", "rev-vdW-DF2 relaxation of a slab, 3 runs (96 to 101 atoms): 72 to 183 s each on 16 vCPUs (AMD EPYC, Intel Xeon).", "rev-vdW-DF2 single point on a slab, with a search for lower electronic states, 3 runs (96 to 101 atoms): 50 to 670 s each on 16 vCPUs (AMD EPYC, Intel Xeon).", "r²SCAN+rVV10 single point on a slab, with a search for lower electronic states, 2 runs (96 to 101 atoms): 131 to 142 s each on 16 vCPUs (AMD EPYC).", "optB88-vdW single point on a slab, with a search for lower electronic states, 2 runs (96 to 101 atoms): 57 to 105 s each on 16 vCPUs (AMD EPYC, Intel Xeon).", "RPBE single point on a slab, with a search for lower electronic states, 2 runs (96 to 101 atoms): 47 to 48 s each on 16 vCPUs (AMD EPYC, Intel Xeon).", "rev-vdW-DF2 force constants of an adsorbate by finite differences in the DFT code (101 atoms): 403 s on 16 vCPUs (AMD EPYC)."]}